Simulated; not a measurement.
{"series": "Sn adatoms on faces of W", "what_changes": "the face", "about": "These values are gathered from the members' own records, and the series may have further members that aren't given here. A pair of members is compared in the methods that have both. The methods disagree on it if two put it in opposite orders, each by more than any stated margin, and it's otherwise too close to tell if one is within that margin. Signs are counted likewise. A percentage is null where the mean size is within the margin. Agreement between methods doesn't show that they're right.", "quantities": [{"quantity": "barrier for hopping, in the easiest direction, in eV", "methods_and_checks": ["Plane-wave PAW in the DFT code. Sites and paths were searched on a learned potential that was corrected to each member's first method, and were converged in every semilocal one, while any hybrid's values are single points. A barrier for hopping is the highest saddle on the lowest route that was found from the adatom's lowest site to a copy of it, less that site's energy. On flat faces, mostly of metals, r²SCAN+rVV10's barriers have a median error of 26% against 87 measurements, which misses our mark of 20%."], "members": [{"member": "W(100)", "note": "Its own record lists a doubt.", "r²SCAN+rVV10": 1.271, "PBEsol": 1.23, "RPBE": 1.022}, {"member": "W(110)", "r²SCAN+rVV10": 0.485, "PBEsol": 0.462, "RPBE": 0.396}, {"member": "W(211)", "note": "Its own record lists a doubt.", "PBEsol": 0.352, "r²SCAN+rVV10": 0.384, "RPBE": 0.301}], "agreement": {"margin": 0.02, "all methods": {"on_each_member's_sign": {"agree": 3, "disagree": 0}, "on_each_pair's_order": {"agree": 3, "disagree": 0}}, "PBEsol against r²SCAN+rVV10": {"on_each_member's_sign": {"agree": 3, "disagree": 0}, "on_each_pair's_order": {"agree": 3, "disagree": 0}, "mean_difference": -0.032, "mean_absolute_difference_as_percent_of_the_mean_size": 4.5, "mean_absolute_difference_in_changes_between_members_as_percent_of_their_mean_size": 2.0}, "RPBE against r²SCAN+rVV10": {"on_each_member's_sign": {"agree": 3, "disagree": 0}, "on_each_pair's_order": {"agree": 3, "disagree": 0}, "mean_difference": -0.14, "mean_absolute_difference_as_percent_of_the_mean_size": 19.7, "mean_absolute_difference_in_changes_between_members_as_percent_of_their_mean_size": 18.7}}}, {"quantity": "adsorption energy, in eV", "methods_and_checks": ["Plane-wave PAW in the DFT code. Sites and paths were searched on a learned potential that was corrected to each member's first method, and were converged in every semilocal one, while any hybrid's values are single points. An adsorption energy is from the clean slab and the free atom, and is negative where the atom binds. Against 26 measured adsorption energies of metal atoms, nearly all on metals, r²SCAN+rVV10's median error is 26% (0.53 eV; always guessing the measured median gives 15%), and it binds too strongly in 21. That misses our mark of 10%."], "members": [{"member": "W(100)", "note": "Its own record lists a doubt.", "r²SCAN+rVV10": -5.573, "PBEsol": -5.544, "RPBE": -4.544}, {"member": "W(110)", "r²SCAN+rVV10": -4.783, "PBEsol": -4.812, "RPBE": -3.973}, {"member": "W(211)", "note": "Its own record lists a doubt.", "PBEsol": -5.45, "r²SCAN+rVV10": -5.425, "RPBE": -4.476}], "agreement": {"margin": 0.02, "all methods": {"on_each_member's_sign": {"agree": 3, "disagree": 0}, "on_each_pair's_order": {"agree": 3, "disagree": 0}}, "PBEsol against r²SCAN+rVV10": {"on_each_member's_sign": {"agree": 3, "disagree": 0}, "on_each_pair's_order": {"agree": 3, "disagree": 0}, "mean_difference": -0.00833, "mean_absolute_difference_as_percent_of_the_mean_size": 0.5, "mean_absolute_difference_in_changes_between_members_as_percent_of_their_mean_size": 7.3}, "RPBE against r²SCAN+rVV10": {"on_each_member's_sign": {"agree": 3, "disagree": 0}, "on_each_pair's_order": {"agree": 3, "disagree": 0}, "mean_difference": 0.929, "mean_absolute_difference_as_percent_of_the_mean_size": 17.7, "mean_absolute_difference_in_changes_between_members_as_percent_of_their_mean_size": 27.7}}}]}